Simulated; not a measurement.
{"formula": "Fe3O2F4", "space_group": "Cmmm", "property": "effective masses", "method": {"name": "r²SCAN+U without spin–orbit coupling or phonons, as the bare bands' conductivity masses, averaged over each edge's carriers at 300 K", "program": "The DFT code and BoltzTraP2 26.3.1"}, "notes": ["A carrier's mass is the harmonic mean over directions.", "The distance to the next band is the least at one k-point, among the states within 0.1 eV of the edge.", "A density-of-states mass is that of one band with both spins which would hold as many carriers.", "The moments are held in their order, which a real crystal may have lost at 300 K. Another order, even of nearly the same energy, can halve or double a heavy mass.", "Values are capped at 50 mₑ. A heavier mass is only rough, and the interpolation's noise can make it far too light.", "These masses can depend strongly on the U, and with the same U two codes differed by a quarter in one of our tests. Real carriers in such a crystal may hop as small polarons, which are left out.", "Coordinates of k are in the reciprocal axes of the conventional cell.", "The remaining notes are on the crystal's structure and ground state.", "In our tests on five chlorides and bromides, the gap in r²SCAN with a U was up to 1.5 eV too narrow. We have tested no fluoride, whose gap may be several eV too narrow.", "r²SCAN+U can choose the wrong magnetic order, or give one to a crystal that really has none."], "caution": "Some of these results are doubtful; see the notes after them.", "values": {"electron_mass_mₑ": 20, "electron_masses_by_direction_mₑ": {"along c": 13, "along a": 14, "along b": "over 50"}, "electron_density_of_states_mass_mₑ": 14, "effective_density_of_conduction_states_at_300_K_per_cm3": 1.3e+21, "conduction_bottom_at": "zone-boundary point k = (0.5, 0.5, 0.5)", "distance_to_the_next_conduction_band_of_its_spin_eV": 0.0, "distance_to_the_conduction_bottom_of_the_other_spin_eV": 0.58, "hole_mass_mₑ": 10, "hole_masses_by_direction_mₑ": {"along c": 3.5, "along a": "over 50", "along b": "over 50"}, "hole_density_of_states_mass_mₑ": 12, "effective_density_of_valence_states_at_300_K_per_cm3": 1e+21, "valence_top_at": "zone-boundary point k = (0.5, 0.5, 0.5)", "distance_to_the_next_valence_band_of_its_spin_eV": 0.0, "distance_to_the_valence_top_of_the_other_spin_eV": 0.11}, "structure": {"cell": {"a": 6.524, "b": 20.107, "c": 3.083}, "sites": [["Fe", "2a", 0, 0, 0], ["Fe", "2c", 0.5, 0, 0.5], ["Fe", "4i", 0, 0.325, 0], ["Fe", "4j", 0, 0.1725, 0.5], ["O", "4g", 0.2965, 0, 0], ["O", "4j", 0, 0.2684, 0.5], ["F", "4j", 0, 0.0672, 0.5], ["F", "4j", 0, 0.3964, 0.5], ["F", "8p", 0.2065, 0.1594, 0]], "relaxed_in": "r²SCAN+U (U = 2.5 eV on Fe)", "starting_structure": "a calculated one from the Materials Project"}, "ground_state": {"method": "r²SCAN+U", "program": "dft", "energy_above_hull_meV_per_atom": 58, "magnetic_order": "ferrimagnetic"}, "notes_on_the_results": {"notes": ["Electrons, whose edge lies at the zone-boundary point k = (0.5, 0.5, 0.5): 12.7 mₑ along c, 14.4 along a and 4000 along b, with a harmonic mean of 20.2. Their density-of-states mass, that of one band with both spins which would hold as many carriers as all their valleys do, is 14.2 mₑ. Two bands of one spin meet at the edge, to within 5 meV. The other spin's edge lies about 0.58 eV higher.", "Holes, whose edge lies at the zone-boundary point k = (0.5, 0.5, 0.5): 3.54 mₑ along c, 220 along a and over 100000 along b, with a harmonic mean of 10.5. Their density-of-states mass, that of one band with both spins which would hold as many carriers as all their valleys do, is 12.0 mₑ. Two bands of one spin meet at the edge, to within 5 meV. The other spin's edge lies about 0.11 eV lower.", "The remaining notes are on the crystal's structure and ground state.", "Another structure of this formula, one from the Materials Project in space group C2, lies 22 meV per atom below the crystal."], "on_the_method": {"known_error": "We have no test on magnets or on bands as narrow as its electrons' and holes', whose masses depend strongly on the functional and the U, and whose real carriers often hop as small polarons."}}, "run_times": {"this_property": ["r²SCAN+U single point with band energies, 6 runs (18 atoms, 192 k-points, spin-polarised): from 25 s (bands at 1 k-point) to 63 s (bands at 85 k-points) on 16 vCPUs, summing to 3.9 min.", "BoltzTraP2, band interpolation and Boltzmann transport (18 atoms, 9 bands, 324 irreducible k-points): 5 s on 4 vCPUs (AMD EPYC).", "Together these used 62 vCPU-minutes."]}}